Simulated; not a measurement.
{"formula": "Mg4Rh2GaAl", "space_group": "P-6m2", "property": "electric field gradients and quadrupole couplings", "method": {"name": "r²SCAN", "program": "dft", "known_error": "In our tests on 74 crystals, 83 quadrupole couplings of various elements lay typically 10% from the measured ones, and within 25% four times in five, though small ones can be far off."}, "notes": ["The gradients are for atoms at rest. Vzz is the tensor's principal value of largest size. A coupling is the size of eQVzz/h, for the isotope's tabulated quadrupole moment Q (Stone, IAEA, INDC(NDS)-0833, 2021). A site's number counts its element's sites in the structure's order."], "values": {"sites": {"Mg1": {"Vzz_1e21_V_per_m2": -0.62, "asymmetry": 0.0, "isotope": "25Mg", "quadrupole_coupling_size_MHz": 2.99, "highest_NQR_line_MHz": 0.897}, "Mg2": {"Vzz_1e21_V_per_m2": -0.78, "asymmetry": 0.0, "isotope": "25Mg", "quadrupole_coupling_size_MHz": 3.75, "highest_NQR_line_MHz": 1.13}, "Rh1": {"Vzz_1e21_V_per_m2": -2.85, "asymmetry": 0.0}, "Rh2": {"Vzz_1e21_V_per_m2": -4.66, "asymmetry": 0.0}, "Ga": {"Vzz_1e21_V_per_m2": 13.7, "asymmetry": 0.0, "isotope": "69Ga", "quadrupole_coupling_size_MHz": 56.7, "highest_NQR_line_MHz": 28.3}, "Al": {"Vzz_1e21_V_per_m2": 4.61, "asymmetry": 0.0, "Vzz_axis": "along c", "isotope": "27Al", "quadrupole_coupling_size_MHz": 16.3, "highest_NQR_line_MHz": 4.9}}}, "structure": {"cell": {"a": 4.323, "c": 8.643}, "sites": [["Mg", "2g", 0, 0, 0.3318], ["Mg", "2h", "1/3", "2/3", 0.1676], ["Rh", "1a", 0, 0, 0], ["Rh", "1d", "1/3", "2/3", 0.5], ["Ga", "1e", "2/3", "1/3", 0], ["Al", "1f", "2/3", "1/3", 0.5]], "relaxed_in": "r²SCAN", "starting_structure": "a calculated one from the Open Quantum Materials Database"}, "ground_state": {"method": "r²SCAN", "program": "dft", "energy_above_hull_meV_per_atom": 62, "magnetic_order": "none"}, "notes_on_the_results": {"notes": ["By Löwdin's projections, Al's p orbital along the axis of Vzz holds 0.83 electrons, and the two across it 0.98 each on average. These counts move charge from anions to cations, so they compare only between sites with like neighbours, and to about 0.03 electron. In our tests an imbalance of under 0.2 electron followed the gradient poorly.", "At Mg1, Mg2, Rh1, Rh2 and Ga, a coarser mesh of k-points may change the gradient by up to a quarter, or by 0.04 × 10²¹ V/m² where it is small."]}, "run_times": {"this_property": ["r²SCAN single point with electric field gradients (8 atoms, 3,610 k-points): 15 s on 16 vCPUs (AMD EPYC).", "r²SCAN single point with electric field gradients (8 atoms, 1,800 k-points): 29 s on 4 vCPUs (AMD EPYC).", "r²SCAN single point (8 atoms, 864 k-points): 24 s on 4 vCPUs (AMD EPYC).", "Together these used 7.5 vCPU-minutes."]}}